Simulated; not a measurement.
{"material": "GaN with Mg on 12.5% of the cation sites and W on 4.17% of the cation sites, stress-free", "wanted": "its permittivity, stiffness and piezoelectric constants", "series": ["GaN with 3n Mg on cation sites and n W on cation sites, in a cell of 48 formula units, stress-free: the number n changes"], "method": "Plane-wave PAW DFT in our DFT code, at 0 K, in a neutral periodic cell of 48 formula units, Ga40Mg6W2N48, with a smooth cutoff centred at 570 eV (510 in HSE06). Structures were searched with the learned potential PET-MAD, and relaxed on the forces of r²SCAN+rVV10. The cations are in one fixed quasi-random arrangement. The cell's a and c are relaxed, and it keeps its hexagonal shape. Values in r²SCAN, PBEsol, LDA and HSE06 are each relaxed again in that functional, on its own lattice. Gaps are between the last filled and the first empty level on four k-points that include Γ, after a search for lower electronic states. Optical permittivities and Born charges are by perturbation theory, on k-points that our DFT code refines. The ions' harmonic response, the stiffness and the Berry phases are by finite differences on a shifted 2×2×2 k-mesh, and in HSE06 on those four points.", "definitions": "Permittivities are relative and at fixed strain, stiffnesses are at fixed field, and piezoelectric constants are the proper ones. All are those of one domain, with no part from moving walls, hopping defects or a change of phase. Axis 3 is c, from a cation to the anion that it bonds along c, and the tensors are averaged about it. d33f = e33/C33 and e31f = e31 − e33·C13/C33 are a clamped film's, kt² = e33²/(e33² + ε₀·ε33·C33), and the sound speed is the longitudinal one at open circuit. The effective polar frequency is that at which one vibration with all the Born charges' strength would give the ions' part of the permittivity. The shifts are means along axis 3, for a field or a strain along it, and linearity is tested only there. Coordinations are Hoppe's effective ones.", "known_errors": ["Mean errors of r²SCAN+rVV10 against measurements at room temperature, with marks that were set beforehand: undoped wurtzites' stiffness, 5% on 15 values (mark 10%); undoped wurtzites' piezoelectric constants, 17% on 6 values (mark 20%); undoped wurtzites' static permittivity, 8% on 5 values (mark 15%); d33 in wurtzite alloys other than AlScN, 57% on 4 values (mark 30%), which misses; their gain in d33, 37% on 6 changes with doping (mark 50%); wurtzites' optical permittivity, 12% on 11 values (mark 10%) and 37% on 5 changes with doping (mark 50%), which misses.", "For GaN alone, the sizes were off by these amounts: static permittivity +0 to +1% (2 values); stiffness −2 to +5% (5 values); optical permittivity +1% (1 value).", "Most alloys' measured values are films' or resonators', and laboratories differ by up to about half, so that error may not all be the method's. Strained films, GaN's piezoelectric constants and hosts other than AlN, GaN and ZnO weren't checked against measurements.", "Against denser k-meshes, in three alloys, the semilocal permittivities, stiffnesses and e33 moved by 0.2% at most, and the shears' e by under 2%.", "In 8 polar cells VASP, along our DFT code's patterns of shifts, differed on average by 12.6% in the ions' part of ε33, 1.2% in e33 and 0.3% in C33.", "In 12 nitride alloys, the standard deviation between two or three quasi-random arrangements was 0 to 8% in e33, 1 to 12% in d33f and 0 to 5% in ε33."], "phases": {"wurtzite": {"static_permittivity_33": {"r²SCAN+rVV10": 12.01, "r²SCAN": 12.15, "PBEsol": 12.9, "LDA": 12.41, "HSE06": 11.86}, "static_permittivity_11": {"r²SCAN+rVV10": 10.35, "r²SCAN": 10.44, "PBEsol": 11.06, "LDA": 10.65, "HSE06": 10.11}, "optical_permittivity_33": {"r²SCAN+rVV10": 5.84, "r²SCAN": 5.82, "PBEsol": 6.44, "LDA": 6.28, "HSE06": 5.41}, "optical_permittivity_11": {"r²SCAN+rVV10": 5.57, "r²SCAN": 5.55, "PBEsol": 6.1, "LDA": 5.95, "HSE06": 5.19}, "e33_C_per_m2": {"r²SCAN+rVV10": 0.97, "r²SCAN": 0.88, "PBEsol": 0.94, "LDA": 1.03, "HSE06": 0.89}, "e31_C_per_m2": {"r²SCAN+rVV10": -0.42, "r²SCAN": -0.39, "PBEsol": -0.42, "LDA": -0.46, "HSE06": -0.39}, "e15_C_per_m2": {"r²SCAN+rVV10": -0.27, "r²SCAN": -0.24, "PBEsol": -0.26, "LDA": -0.28, "HSE06": -0.24}, "d33_pm_per_V": {"r²SCAN+rVV10": 4.1, "r²SCAN": 3.7, "PBEsol": 4.3, "LDA": 4.4, "HSE06": 3.7}, "d31_pm_per_V": {"r²SCAN+rVV10": -1.8, "r²SCAN": -1.7, "PBEsol": -1.9, "LDA": -2.0, "HSE06": -1.7}, "d15_pm_per_V": {"r²SCAN+rVV10": -3.1, "r²SCAN": -2.7, "PBEsol": -3.2, "LDA": -3.4, "HSE06": -2.7}, "d33f_pm_per_V": {"r²SCAN+rVV10": 2.97, "r²SCAN": 2.73, "PBEsol": 3.08, "LDA": 3.15, "HSE06": 2.76}, "e31f_C_per_m2": {"r²SCAN+rVV10": -0.71, "r²SCAN": -0.64, "PBEsol": -0.71, "LDA": -0.78, "HSE06": -0.65}, "thickness_coupling_kt2_percent": {"r²SCAN+rVV10": 2.6, "r²SCAN": 2.2, "PBEsol": 2.5, "LDA": 2.9, "HSE06": 2.3}, "C33_GPa": {"r²SCAN+rVV10": 326, "r²SCAN": 322, "PBEsol": 306, "LDA": 327, "HSE06": 323}, "C11_GPa": {"r²SCAN+rVV10": 321, "r²SCAN": 318, "PBEsol": 301, "LDA": 321, "HSE06": 323}, "C12_GPa": {"r²SCAN+rVV10": 129, "r²SCAN": 124, "PBEsol": 121, "LDA": 131, "HSE06": 125}, "C13_GPa": {"r²SCAN+rVV10": 98, "r²SCAN": 94, "PBEsol": 93, "LDA": 101, "HSE06": 95}, "C44_GPa": {"r²SCAN+rVV10": 86, "r²SCAN": 86, "PBEsol": 80, "LDA": 84, "HSE06": 89}, "sound_speed_along_c_km_per_s": {"r²SCAN+rVV10": 7.52, "r²SCAN": 7.49, "PBEsol": 7.3, "LDA": 7.46, "HSE06": 7.5}, "gap_eV": {"r²SCAN+rVV10": 1.64, "r²SCAN": 1.67, "PBEsol": 1.36, "LDA": 1.29, "HSE06": 2.58}, "lattice_constants_A": {"r²SCAN+rVV10": [3.215, 5.191], "r²SCAN": [3.222, 5.203], "PBEsol": [3.221, 5.203], "LDA": [3.191, 5.155], "HSE06": [3.223, 5.197]}, "what_explains_them_in_r²SCAN+rVV10": {"c_over_a": 1.615, "mean_u": 0.3791, "least_and_most_buckling_of_a_column_A": [0.54, 0.69], "volume_per_cation_site_A3": 23.23, "density_g_per_cm3": 5.919, "by_element": {"Ga": {"coordination": 3.9, "bond_A": 1.943, "bader_charge_e": 1.66, "born_charge_11_33_e": [2.68, 2.8], "shift_against_N_pm_per_MV_per_cm": 0.29, "shift_against_N_pm_per_percent_of_strain": 0.83}, "Mg": {"coordination": 4.0, "bond_A": 2.047, "bader_charge_e": 1.7, "born_charge_11_33_e": [1.88, 2.07], "shift_against_N_pm_per_MV_per_cm": 0.31, "shift_against_N_pm_per_percent_of_strain": 1.36}, "W": {"coordination": 4.0, "bond_A": 1.874, "bader_charge_e": 2.48, "born_charge_11_33_e": [3.3, 4.26], "shift_against_N_pm_per_MV_per_cm": 0.1, "shift_against_N_pm_per_percent_of_strain": 1.49}, "N": {"coordination": 3.9, "bond_A": 1.952, "bader_charge_e": -1.7, "born_charge_11_33_e": [-2.61, -2.77]}}, "effective_polar_frequency_11_33_per_cm": [521, 485], "ions'_part_of_the_permittivity_33": {"linear": 6.17, "between fields of ±1 MV/cm": 6.17}, "with_the_ions_clamped": {"e33_C_per_m2": -0.8, "C33_GPa": 428}, "ions'_part_of_e33_C_per_m2": {"linear": 1.76, "between strains of ±0.5%": 1.76}}}}, "changes": {"from": "GaN, stress-free", "the wurtzite phase's static permittivity along c": {"r²SCAN+rVV10": 1.47, "r²SCAN": 1.52, "PBEsol": 1.71, "LDA": 1.71, "HSE06": 1.58, "methods_agree_on_the_sign": "yes"}, "the wurtzite phase's e33, in C/m²": {"r²SCAN+rVV10": 0.18, "r²SCAN": 0.15, "PBEsol": 0.19, "LDA": 0.22, "HSE06": 0.12, "methods_agree_on_the_sign": "yes"}, "the wurtzite phase's d33 with its plane clamped, in pm/V": {"r²SCAN+rVV10": 1.01, "r²SCAN": 0.91, "PBEsol": 1.12, "LDA": 1.17, "HSE06": 0.84, "methods_agree_on_the_sign": "yes"}, "the wurtzite phase's thickness coupling kt², in %": {"r²SCAN+rVV10": 1.0, "r²SCAN": 0.8, "PBEsol": 1.0, "LDA": 1.2, "HSE06": 0.7, "methods_agree_on_the_sign": "yes"}, "the wurtzite phase's C33, in GPa": {"r²SCAN+rVV10": -78, "r²SCAN": -77, "PBEsol": -76, "LDA": -82, "HSE06": -78, "methods_agree_on_the_sign": "yes"}}, "r²SCAN+rVV10_structure_of_the_wurtzite_phase": {"cell_A": [[9.645, 0.0, 0.0], [0.0, 11.137, 0.0], [0.0, 0.0, 10.382]], "fractional_positions": {"Ga": "0.0072 0.0031 0.0044; 0.1650 0.2520 0.0038; 0.9993 0.1658 0.2528; 0.1637 0.4164 0.2521; 0.0010 0.9993 0.4984; 0.1651 0.2521 0.4973; 0.0001 0.1658 0.7497; 0.1600 0.4127 0.7524; 0.0022 0.5029 0.0033; 0.1672 0.7493 0.0041; 0.0040 0.6675 0.2496; 0.1644 0.9137 0.2527; 0.9996 0.5005 0.4978; 0.1664 0.7522 0.4995; 0.0022 0.6697 0.7496; 0.1658 0.9155 0.7489; 0.3254 0.0022 0.0049; 0.4925 0.2482 0.0071; 0.3293 0.1678 0.2535; 0.5009 0.4175 0.2496; 0.4993 0.2497 0.4871; 0.3249 0.1616 0.7516; 0.3237 0.5044 0.0086; 0.4967 0.7396 0.0069; 0.4892 0.9104 0.2541; 0.5008 0.7505 0.5000; 0.4985 0.9179 0.7407; 0.8420 0.2545 0.0060; 0.6696 0.1742 0.2522; 0.6673 0.9976 0.4949; 0.8353 0.2523 0.4988; 0.6738 0.1645 0.7435; 0.8404 0.4167 0.7505; 0.6730 0.5021 0.0064; 0.8361 0.7419 0.0059; 0.8446 0.9102 0.2530; 0.6691 0.5009 0.4891; 0.8334 0.7467 0.4981; 0.6671 0.6765 0.7507; 0.8362 0.9154 0.7399", "Mg": "0.3317 0.9992 0.4975; 0.3328 0.6673 0.2534; 0.3323 0.5006 0.4895; 0.3318 0.6717 0.7426; 0.8345 0.4188 0.2512; 0.6647 0.6673 0.2507", "W": "0.5018 0.4129 0.7487; 0.6677 0.0001 0.9972", "N": "0.9997 0.0019 0.1886; 0.1636 0.2481 0.1891; 0.9982 0.1656 0.4409; 0.1570 0.4134 0.4382; 0.9988 0.0021 0.6900; 0.1652 0.2491 0.6893; 0.0001 0.1666 0.9382; 0.1657 0.4158 0.9383; 0.0072 0.5043 0.1857; 0.1610 0.7550 0.1868; 0.9991 0.6659 0.4389; 0.1574 0.9157 0.4365; 0.0017 0.5018 0.6902; 0.1568 0.7558 0.6873; 0.0000 0.6675 0.9370; 0.1659 0.9172 0.9390; 0.3311 0.0029 0.1902; 0.5000 0.2457 0.1895; 0.3320 0.1743 0.4386; 0.5090 0.4127 0.4387; 0.3331 0.0005 0.6976; 0.5018 0.2498 0.6927; 0.3320 0.1677 0.9400; 0.4995 0.4122 0.9307; 0.3326 0.4886 0.1899; 0.5001 0.7587 0.1839; 0.3335 0.6749 0.4509; 0.5085 0.9162 0.4359; 0.3415 0.4841 0.6985; 0.5085 0.7568 0.6903; 0.3321 0.6647 0.9418; 0.5061 0.9231 0.9418; 0.6690 0.0018 0.1749; 0.8346 0.2426 0.1877; 0.6688 0.1650 0.4392; 0.8335 0.4165 0.4505; 0.6685 0.0018 0.6888; 0.8339 0.2511 0.6911; 0.6657 0.1632 0.9396; 0.8343 0.4162 0.9378; 0.6590 0.4951 0.1837; 0.8399 0.7529 0.1871; 0.6676 0.6657 0.4492; 0.8335 0.9163 0.4389; 0.6612 0.4987 0.6968; 0.8347 0.7503 0.6899; 0.6679 0.6663 0.9379; 0.8286 0.9199 0.9390"}}, "run_times": ["one phase's search with PET-MAD, and its r²SCAN+rVV10 relaxations in our DFT code, 2 runs (96 atoms): 228 to 279 s each on 8 vCPUs (Intel Xeon).", "r²SCAN+rVV10 relaxations and responses to fields and strains, for 1 phase, in our DFT code (96 atoms): 6,841 s on 16 vCPUs (Intel Xeon).", "the phases relaxed again in r²SCAN, in our DFT code, with steps from PET-MAD (96 atoms): 62 s on 8 vCPUs (Intel Xeon).", "r²SCAN relaxations and responses to fields and strains, for 1 phase, in our DFT code (96 atoms): 3,510 s on 16 vCPUs (AMD EPYC).", "the phases relaxed again in PBEsol, in our DFT code, with steps from PET-MAD (96 atoms): 41 s on 8 vCPUs (Intel Xeon).", "PBEsol relaxations and responses to fields and strains, for 1 phase, in our DFT code (96 atoms): 1,188 s on 16 vCPUs (AMD EPYC).", "the phases relaxed again in LDA, in our DFT code, with steps from PET-MAD (96 atoms): 115 s on 8 vCPUs (Intel Xeon).", "LDA relaxations and responses to fields and strains, for 1 phase, in our DFT code (96 atoms): 4,057 s on 16 vCPUs (Intel Xeon).", "HSE06 relaxations and responses to fields and strains, for 1 phase, in our DFT code (96 atoms): 220 s on one H100."]}